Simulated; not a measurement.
{"material": "amorphous Si₃₅Ge₃₄Te₃₁", "nominal_atomic_percent": {"Ge": 34.0, "Si": 35.0, "Te": 31.0}, "how_its_cells_were_made": "A learned potential (a NEP) cooled 6 melts of about 100 atoms (starting temperature 1200 K) at 0.7 K/ps, under 0.3 GPa, and another, PET-MAD, annealed them. VASP, in r²SCAN+rVV10 without spin, then relaxed each glass's atoms and volume at 0 K. The melts were cooled under a load, which was chosen to bring six trial glasses near their measured densities. So fast a quench leaves more disorder than a real glass has, and the composition may really crystallise or unmix.", "cell": "Number 1 of 6. One cell's values scatter about the glass's.", "atoms_in_the_cell": {"Ge": 34, "Si": 35, "Te": 31}, "structure": {"method": "A learned potential's quench, last relaxed in r²SCAN+rVV10 by our DFT code.", "cubic_cell_side_angstrom": 13.803, "positions_angstrom": {"Ge": [[0.61, 1.19, 13.0], [2.1, 8.6, 9.43], [10.81, 13.64, 4.05], [4.18, 8.33, 4.71], [1.58, 13.54, 9.06], [0.04, 4.74, 10.25], [13.55, 11.06, 4.08], [1.78, 12.85, 13.38], [5.26, 11.81, 13.41], [7.24, 1.55, 2.61], [8.26, 3.46, 8.4], [13.26, 3.66, 2.41], [8.63, 13.01, 2.81], [11.63, 9.59, 3.5], [8.01, 8.36, 4.48], [7.53, 8.99, 12.03], [0.67, 10.47, 13.55], [6.65, 4.5, 4.94], [11.72, 8.82, 10.87], [10.45, 2.24, 4.59], [9.3, 2.93, 2.56], [13.24, 13.41, 3.2], [8.73, 1.98, 6.39], [10.03, 9.88, 9.41], [4.01, 10.24, 10.16], [10.9, 10.05, 1.14], [13.5, 2.72, 8.68], [12.43, 4.45, 12.37], [3.68, 10.8, 4.37], [8.44, 11.75, 4.96], [4.51, 6.94, 2.65], [12.69, 7.92, 7.38], [11.15, 8.21, 13.22], [1.24, 8.39, 7.11]], "Si": [[2.34, 6.98, 5.42], [12.53, 6.36, 0.01], [8.38, 12.63, 11.41], [8.65, 2.87, 12.75], [5.64, 7.78, 12.86], [11.1, 9.73, 7.25], [12.77, 2.67, 0.22], [8.02, 6.1, 0.79], [8.71, 10.99, 1.32], [12.52, 7.35, 3.64], [8.5, 5.98, 4.43], [6.89, 2.09, 4.91], [3.21, 2.54, 1.35], [12.76, 2.76, 4.6], [12.02, 6.43, 5.72], [11.89, 5.68, 2.14], [6.33, 7.64, 1.28], [2.22, 6.31, 1.9], [9.87, 9.75, 5.17], [4.85, 4.74, 3.47], [0.73, 10.6, 6.24], [7.66, 9.65, 9.74], [7.61, 11.17, 13.07], [10.23, 4.0, 11.44], [5.5, 3.17, 1.77], [7.24, 9.48, 2.39], [1.06, 7.52, 3.52], [3.57, 3.2, 6.47], [6.18, 8.71, 6.0], [1.85, 4.08, 2.62], [9.01, 7.25, 12.75], [2.79, 4.63, 4.74], [9.54, 5.3, 2.39], [6.86, 4.19, 0.04], [7.64, 1.07, 11.61]], "Te": [[1.19, 6.95, 13.48], [6.87, 12.08, 9.45], [2.6, 2.45, 8.76], [1.63, 9.88, 2.59], [9.71, 13.32, 6.66], [2.47, 2.98, 12.75], [6.4, 1.84, 9.56], [2.83, 0.03, 1.82], [6.15, 11.24, 6.14], [9.74, 5.86, 6.61], [6.31, 7.92, 8.45], [5.18, 5.32, 12.23], [5.46, 4.73, 7.28], [13.61, 4.56, 6.18], [12.0, 6.52, 9.48], [10.48, 2.41, 9.49], [2.77, 11.85, 6.92], [8.74, 5.89, 10.62], [4.55, 1.19, 5.26], [2.34, 5.97, 9.85], [10.38, 1.56, 0.52], [12.35, 12.01, 0.32], [5.89, 0.73, 13.37], [3.7, 9.32, 12.74], [0.22, 10.1, 10.6], [3.28, 12.92, 11.09], [13.36, 0.8, 10.69], [0.49, 0.95, 5.36], [5.48, 11.35, 2.29], [10.66, 12.21, 10.41], [12.63, 11.74, 7.45]]}}, "density": {"method": "The volume that VASP's r²SCAN+rVV10 gave after the learned potential's quench.", "known_error": "It was about 4% under the measured density in 32 chalcogenide glasses and films.", "g_per_cm3": 4.68}, "thermal_conductivity": {"method": "Calculated by the harmonic theory of Allen and Feldman, in r²SCAN+rVV10 without spin, by our plane-wave PAW DFT code. That relaxed the cell's atoms again at its volume, to 0.003 eV/Å, and found its force constants by perturbation theory, at 300 eV and Γ. They were interpolated to 4×4×4 wavevectors. The long-ranged forces of the Born charges are left out in this cell, where the filled and empty levels at that k-point, which may be a defect's, lie within 0.5 eV, and the levels there are smeared by 0.05 eV. A mode's diffusivity sums its couplings to the others by the heat flux, and we gave that sum's delta function a Gaussian's standard deviation of 0.52 meV, which is four spacings of the lower half of the modes. The modes have Bose–Einstein statistics, and the structure is frozen at every temperature. Anharmonicity, the long free paths of sound waves, any electrons' heat and a film's interfaces are left out.", "known_error": "It usually reads low, and it failed its check on changes. For about 35 chalcogenide glasses and films at room temperature, it gave a median of about 0.75 of the measured value, and 0.6 to 1.15 for eight in ten. Most bulk selenides read about 0.7, as did Ge₂Sb₂Te₅, the best-measured film, while one laboratory's films and two Te-rich glasses mostly read high. It followed the changes among bulk Ge–Ga–Se glasses, but among like tellurides it did worse than assuming none. Other temperatures are unchecked, and many such glasses soften or crystallise below 600 K.", "at_300_k_w_per_m_k": 0.214, "along_x_y_and_z_at_300_k_w_per_m_k": [0.223, 0.213, 0.207], "by_temperature_w_per_m_k": {"100 K": 0.181, "150 K": 0.199, "200 K": 0.207, "250 K": 0.212, "300 K": 0.214, "400 K": 0.217, "500 K": 0.219, "600 K": 0.219}}, "run_times": ["r²SCAN+rVV10 relaxation, perturbation theory and Allen–Feldman sums in our DFT code (100 atoms): 706 s on 16 vCPUs (AMD EPYC)."]}